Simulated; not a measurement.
{"material": "amorphous HfSiO₄", "defect": "Co in place of Si", "method": "These results are calculated by density functional theory, in the hybrid HSE06 unless a key names another functional. The film is modelled by 6 periodic cells, with no surface, which were chosen from 8 for a low energy, a wide gap and few dangling bonds. First the learned potential PET-MAD-S 1.6 quenched them from the melt at about 70 K/ps, with springs to keep hot anions from pairing. r²SCAN then aged each by keeping whichever of over 100 local disturbances lowered it, and r²SCAN+rVV10 relaxed it to zero stress. Plain r²SCAN then relaxed its atoms once more. Each site is a random Si atom of a cell. The film only relaxes about the defect, and isn't melted or annealed with it, so an impurity that was there during growth may be bonded otherwise. Our plane-wave PAW DFT code relaxed each charge at fixed volume and spin, first in r²SCAN (500 eV) from distorted starts and from the neighbouring charges' structures, and then in HSE06 (450 eV) from the best of those, at Γ. Spin–orbit coupling and zero-point motion are left out. Charged cells have Kumagai and Oba's correction, and vertical levels that of Gake et al., both in our own code, with the film's dielectric constants from perturbation theory in r²SCAN, at Γ in one to three of its cells.", "known_error": "In our tests, mostly on vacancies, H and main-group guests in oxides and nitrides, a site's thermodynamic level in HSE06 moved by 0.05 eV in VASP at the same structures (root mean square), by 0.2 in a cell four times as large, and by 0.2 with 60% more starts, which moved a mean of six sites by 0.1. Most hardly moved, and a few by 1 eV or more. Those starts moved HSE06's vertical levels by 0.4 eV, and formation energies in both HSE06 and r²SCAN by 0.2, apart from two sites in Si₃N₄. Where we compared them, HSE06's gaps of such cells lay from about 1.5 eV under measured ones (SiO₂ and AlN) to about 1 over (Nb₂O₅), so whether a level near an edge is in a real film's gap isn't settled.", "check_against_measurements": "In HSE06, eleven vertical levels in amorphous oxides were 0.9 eV from measured absorption, photoemission and detrapping energies (root mean square), which misses our bar of 0.6, though an absorption also has the attraction that these leave out. The error in a change was 1.2 eV, against 2.1 for predicting none. HSE06's thermodynamic levels in two silicate glasses failed against redox potentials in melts: under 80% of pairs were in order, and changes were worse than predicting none. A melt compensates each charge and these cells don't, and the errors follow the defect's charge, by about 1 eV for each unit.", "definitions": "A level is the Fermi level at which two relaxed charges are equal in energy, whatever barrier lies between them. A vertical level keeps the atoms of its first charge, and has no attraction between electron and hole. Each method's edges are its own highest filled and lowest empty levels of the same cell with nothing added. They can be tail states, and they and the film's own traps can lie on the miscoordinated atoms that a fast quench leaves. U is the level at which a charge gains an electron less that at which it loses one. It is given only at sites where every carrier is on or beside the defect, and the spin on the Co changes in both steps with no bond between anions made or broken, so its mean needn't be the difference of the mean levels. A carrier counts as spread if under about half of it lies in a sphere of 15 atoms' volume. So small a cell can't hold a shallow, hydrogen-like state. A state with no unpaired electron is spin-restricted. Each method has its own state of each charge, which is the lowest that it found, except that one with a spread carrier has to be 0.7 eV lower to count, and one with a carrier trapped elsewhere 0.5 eV. Charges that weren't tried can be lower, as the film itself can trap further carriers. A bond is any contact within 0.45 Å of the covalent radii's sum that no third atom bridges at over 80°. Formation energies have the Fermi level at the method's own valence edge, and exchange atoms with fcc Co and Si. They leave out what the glass itself gained, where undoing the defect shows a gain. If the Co held all the change, its formal valence would be the charge plus 4. An atom's spin or share is that in its Voronoi cell.", "charges_tried": ["+1", "0", "−1", "−2", "−3"], "site": "6 of 6", "place_angstrom": [6.41, 0.03, 7.99], "bonds_of_the_Si_that_was_there_in_r2scan": "O at 1.59, O at 1.59, O at 1.62, O at 1.67 Å", "the_host_cells_atoms_by_number_of_bonds_in_r2scan": {"Hf": {"5": 3, "6": 12, "7": 3}, "O": {"2": 36, "3": 36}, "Si": {"4": 18}}, "structure_before_relaxing_made_from_the_r2scan_host": {"lattice_angstrom": [[11.503, -0.005, 0.246], [-0.005, 11.708, -0.087], [0.246, -0.087, 11.244]], "positions_angstrom": {"Hf1": [4.73, 9.12, 5.4], "Hf2": [11.22, 11.03, 1.56], "Hf3": [3.26, 10.63, 8.06], "Hf4": [6.1, 2.56, 10.02], "Hf5": [11.15, 4.14, 5.41], "Hf6": [0.31, 0.24, 9.45], "Hf7": [7.0, 9.18, 3.42], "Hf8": [7.96, 3.81, 1.02], "Hf9": [5.01, 0.48, 4.88], "Hf10": [8.44, 10.36, 5.98], "Hf11": [10.75, 2.57, 1.66], "Hf12": [3.76, 6.9, 3.51], "Hf13": [0.2, 5.58, 2.58], "Hf14": [6.19, 4.19, 4.73], "Hf15": [1.15, 3.53, 7.86], "Hf16": [9.31, 4.44, 9.1], "Hf17": [8.78, 1.14, 3.91], "Hf18": [2.84, 3.65, 4.81], "O19": [5.08, 11.12, 8.54], "O20": [7.39, 2.62, 5.31], "O21": [8.07, 10.08, 10.47], "O22": [9.92, 3.2, 11.4], "O23": [4.56, 1.51, 2.3], "O24": [4.51, 2.45, 4.93], "O25": [8.38, 10.76, 4.04], "O26": [1.13, 10.72, 4.95], "O27": [1.14, 11.14, 7.56], "O28": [5.47, 7.88, 3.83], "O29": [8.85, 7.53, 6.06], "O30": [4.18, 7.17, 1.52], "O31": [2.45, 2.82, 10.64], "O32": [10.13, 10.99, 9.15], "O33": [10.37, 10.15, 6.42], "O34": [10.85, 6.95, 7.58], "O35": [1.98, 6.53, 2.33], "O36": [0.61, 4.25, 0.92], "O37": [5.68, 4.45, 6.58], "O38": [0.27, 2.0, 8.65], "O39": [9.81, 2.66, 5.28], "O40": [4.0, 8.75, 7.37], "O41": [4.64, 1.43, 10.72], "O42": [2.02, 6.72, 7.61], "O43": [6.63, 2.12, 0.71], "O44": [2.31, 2.56, 3.18], "O45": [0.53, 8.11, 9.31], "O46": [8.84, 2.58, 2.45], "O47": [6.76, 9.24, 5.72], "O48": [8.51, 5.93, 8.13], "O49": [2.34, 0.88, 1.07], "O50": [6.34, 3.58, 2.67], "O51": [1.36, 5.11, 4.4], "O52": [9.48, 10.23, 1.32], "O53": [10.56, 0.79, 2.93], "O54": [6.78, 1.02, 3.3], "O55": [6.97, 9.44, 1.51], "O56": [10.72, 6.71, 1.57], "O57": [3.85, 10.98, 6.02], "O58": [3.78, 7.14, 5.62], "O59": [7.65, 5.52, 4.67], "O60": [10.01, 5.72, 10.44], "O61": [7.64, 3.94, 10.27], "O62": [2.98, 5.41, 11.24], "O63": [4.44, 6.16, 8.07], "O64": [8.8, 0.68, 6.1], "O65": [1.87, 8.01, 0.22], "O66": [6.29, 0.24, 6.39], "O67": [1.07, 8.8, 6.71], "O68": [2.98, 0.01, 3.55], "O69": [2.47, 0.39, 9.62], "O70": [3.12, 4.03, 7.05], "O71": [11.27, 0.98, 0.4], "O72": [0.74, 10.19, 10.8], "O73": [3.01, 9.03, 3.99], "O74": [6.84, 1.36, 8.74], "O75": [4.89, 3.74, 9.03], "O76": [7.73, 10.74, 7.99], "O77": [4.26, 5.01, 4.05], "O78": [1.16, 2.95, 5.82], "O79": [8.34, 5.67, 1.42], "O80": [8.46, 7.83, 3.58], "O81": [10.28, 5.95, 4.47], "O82": [1.17, 4.69, 9.47], "O83": [10.96, 4.36, 7.49], "O84": [5.42, 10.47, 3.91], "O85": [8.8, 7.98, 0.19], "O86": [8.98, 8.61, 8.41], "O87": [11.08, 3.72, 3.33], "O88": [8.7, 2.96, 7.78], "O89": [1.09, 10.15, 2.43], "O90": [2.82, 9.36, 9.46], "Si91": [2.98, 1.28, 2.51], "Si92": [8.6, 2.3, 6.36], "Si93": [3.53, 7.18, 7.22], "Si94": [1.56, 8.88, 10.3], "Si95": [0.46, 10.25, 6.33], "Si96": [6.07, 2.03, 2.23], "Si97": [2.75, 6.85, 0.89], "Si98": [9.26, 7.24, 7.6], "Si99": [3.07, 1.34, 10.81], "Si100": [0.71, 7.64, 7.78], "Si101": [1.84, 4.31, 10.87], "Si102": [9.43, 6.55, 0.59], "Si103": [4.55, 4.57, 7.71], "Si104": [8.79, 6.67, 4.64], "Si105": [8.82, 10.08, 9.07], "Si106": [8.27, 9.43, 0.6], "Si107": [2.06, 10.32, 3.7], "Co108": [6.41, 0.03, 7.99]}}, "gap_in_hse06_ev": 5.85, "gap_in_r2scan_ev": 4.68, "levels": [{"charges": "+1/0", "above_valence_edge_in_hse06_ev": 1.22, "below_conduction_edge_in_hse06_ev": 4.63, "above_valence_edge_in_r2scan_ev": 0.53, "notes_on_hse06": ["Here a carrier lies mainly on the film's atoms beyond the defect's first neighbours at charge +1, in a trap that the film has anyway or that the defect made."]}, {"charges": "0/−1", "above_valence_edge_in_hse06_ev": 1.13, "below_conduction_edge_in_hse06_ev": 4.73, "above_valence_edge_in_r2scan_ev": 0.94}, {"charges": "−1/−2", "above_valence_edge_in_hse06_ev": 2.27, "below_conduction_edge_in_hse06_ev": 3.58, "above_valence_edge_in_r2scan_ev": 1.96}, {"charges": "−2/−3", "above_valence_edge_in_hse06_ev": 5.83, "below_conduction_edge_in_hse06_ev": 0.02, "above_valence_edge_in_r2scan_ev": 4.59}, {"charges": "+1/−1", "above_valence_edge_in_hse06_ev": 1.17, "below_conduction_edge_in_hse06_ev": 4.68, "above_valence_edge_in_r2scan_ev": 0.73, "notes_on_hse06": ["Here a carrier lies mainly on the film's atoms beyond the defect's first neighbours at charge +1, in a trap that the film has anyway or that the defect made."]}], "vertical_levels": [{"from_charge": "0", "to_charge": "−1", "above_valence_edge_in_hse06_ev": 2.55, "below_conduction_edge_in_hse06_ev": 3.31}, {"from_charge": "−1", "to_charge": "−2", "above_valence_edge_in_hse06_ev": 4.02, "below_conduction_edge_in_hse06_ev": 1.84}, {"from_charge": "−2", "to_charge": "−1", "above_valence_edge_in_hse06_ev": 0.91, "below_conduction_edge_in_hse06_ev": 4.94}, {"from_charge": "−2", "to_charge": "−3", "above_valence_edge_in_hse06_ev": 6.06, "below_conduction_edge_in_hse06_ev": -0.21, "notes_on_hse06": ["Here it lies within the conduction band."]}, {"from_charge": "−3", "to_charge": "−2", "above_valence_edge_in_hse06_ev": 4.09, "below_conduction_edge_in_hse06_ev": 1.76}], "u_by_charge_in_hse06_ev": {"−1": 1.15, "−2": 3.56}, "states_in_hse06": [{"charge": "+1", "unpaired_electrons": 2, "carriers": "some trapped elsewhere in the film", "lowest_of_the_charges_tried_at_fermi_levels": "below 1.17 eV", "formation_energy_in_r2scan_ev": 6.07, "correction_included_in_hse06_ev": 0.13, "bonds_of_the_added_Co": "O at 1.72, O at 1.75, O at 1.83, O at 1.88, O at 1.90 Å", "atoms_with_most_spin": [{"atom": "Co108", "spin": 0.93}, {"atom": "O60", "spin": 0.53, "from_the_added_atom_angstrom": 7.5, "bonds": "Si at 1.67, Hf at 2.10 Å"}, {"atom": "O48", "spin": 0.45, "from_the_added_atom_angstrom": 6.2, "bonds": "Si at 1.64, Hf at 2.12 Å"}], "other_minima": [{"uncorrected_energy_over_this_in_hse06_ev": 0.14, "unpaired_electrons": 4}, {"uncorrected_energy_over_this_in_hse06_ev": 0.89, "unpaired_electrons": 4}, {"uncorrected_energy_over_this_in_hse06_ev": 1.13, "unpaired_electrons": 2, "carriers": "on or beside the defect"}], "unpaired_electrons_tried_in_either_method": [0, 2, 4], "starts": {"HSE06": 6, "r²SCAN": 27}, "largest_force_ev_per_angstrom": 0.024, "relaxed_positions_of_atoms_that_moved_over_0.15_angstrom": {"Hf1": [4.58, 9.04, 5.46], "Hf3": [3.56, 11.84, 8.42], "Hf4": [6.5, 2.12, 9.28], "Hf5": [11.18, 4.25, 5.74], "Hf6": [0.02, 0.35, 9.49], "Hf7": [6.95, 9.05, 3.5], "Hf8": [7.93, 3.65, 0.62], "Hf9": [5.12, 0.49, 4.64], "Hf10": [8.67, 10.6, 5.87], "Hf11": [10.75, 2.64, 1.83], "Hf12": [3.6, 6.83, 3.55], "Hf13": [0.14, 5.57, 2.77], "Hf14": [6.19, 4.17, 4.36], "Hf15": [1.52, 2.92, 7.85], "Hf16": [10.35, 4.05, 9.43], "Hf17": [8.53, 1.05, 3.6], "O19": [2.91, 13.27, 7.29], "O20": [7.53, 2.54, 4.83], "O21": [7.89, 9.91, 10.43], "O22": [10.17, 3.47, 11.45], "O23": [4.35, 1.75, 1.87], "O24": [4.59, 2.42, 4.62], "O25": [8.25, 10.75, 3.9], "O26": [1.37, 11.01, 5.11], "O27": [0.91, 11.35, 7.7], "O28": [5.41, 7.79, 3.99], "O29": [8.71, 6.7, 6.56], "O30": [4.05, 7.15, 1.61], "O31": [3.05, 3.24, 11.19], "O32": [9.98, 10.89, 9.29], "O33": [10.52, 10.22, 6.3], "O34": [11.07, 7.15, 7.67], "O35": [1.75, 6.85, 2.33], "O36": [0.7, 4.25, 1.17], "O37": [5.79, 4.32, 6.26], "O38": [-0.35, 2.13, 8.63], "O39": [9.48, 3.41, 6.31], "O40": [4.37, 8.57, 7.43], "O41": [4.37, 1.16, 10.19], "O42": [2.22, 6.84, 7.82], "O43": [6.48, 2.04, 0.28], "O45": [0.89, 8.49, 9.29], "O46": [8.74, 2.46, 2.12], "O47": [6.68, 9.47, 6.01], "O48": [9.18, 5.73, 8.86], "O49": [2.18, 0.98, 1.04], "O50": [6.34, 3.54, 2.29], "O52": [9.41, 10.33, 1.22], "O54": [6.52, 0.95, 2.91], "O55": [7.12, 9.09, 1.59], "O56": [10.37, 6.44, 1.79], "O57": [4.45, 11.06, 6.31], "O58": [3.62, 7.1, 5.64], "O59": [7.67, 5.49, 4.39], "O60": [10.56, 5.87, 10.46], "O61": [8.18, 3.25, 9.86], "O62": [2.54, 5.84, 11.14], "O63": [4.66, 5.97, 7.95], "O64": [9.14, 0.89, 5.66], "O65": [2.21, 8.54, 0.18], "O66": [6.71, 0.24, 5.93], "O67": [1.25, 8.97, 6.69], "O68": [3.14, 0.06, 3.47], "O69": [1.97, 1.25, 9.71], "O70": [3.23, 4.06, 6.92], "O71": [11.03, 1.09, 0.48], "O72": [0.82, 10.49, 10.81], "O73": [2.97, 9.16, 4.09], "O74": [5.68, 0.24, 8.44], "O75": [5.25, 3.47, 8.7], "O76": [7.9, 10.74, 7.81], "O79": [8.09, 5.6, 0.74], "O80": [8.49, 8.02, 4.32], "O81": [10.34, 6.01, 4.68], "O82": [1.11, 4.04, 9.7], "O83": [11.51, 4.43, 7.72], "O85": [9.04, 8.01, 0.12], "O86": [8.97, 8.46, 8.49], "O87": [10.9, 3.72, 3.57], "O88": [7.55, 2.07, 7.6], "O89": [1.02, 10.35, 2.57], "O90": [2.98, 10.2, 9.42], "Si92": [8.37, 2.28, 6.25], "Si93": [3.72, 7.1, 7.29], "Si94": [1.87, 9.38, 10.22], "Si95": [0.59, 10.43, 6.41], "Si96": [5.91, 2.03, 1.82], "Si97": [2.6, 7.16, 0.91], "Si98": [9.48, 7.04, 7.93], "Si99": [3.01, 1.65, 10.91], "Si100": [0.96, 7.85, 7.82], "Si101": [1.88, 4.37, 11.08], "Si103": [4.75, 4.42, 7.48], "Si104": [8.78, 6.55, 4.94], "Si105": [8.7, 9.96, 9.03], "Si107": [2.07, 10.47, 3.76], "Co108": [6.16, -0.84, 7.16]}}, {"charge": "0", "unpaired_electrons": 1, "carriers": "on or beside the defect", "formation_energy_in_r2scan_ev": 6.6, "bonds_of_the_added_Co": "O at 1.73, O at 1.73, O at 1.85, O at 1.89, O at 1.90 Å", "atoms_with_most_spin": [{"atom": "Co108", "spin": 0.92}], "other_minima": [{"uncorrected_energy_over_this_in_hse06_ev": 0.1, "unpaired_electrons": 3}, {"uncorrected_energy_over_this_in_hse06_ev": 0.19, "unpaired_electrons": 5}], "unpaired_electrons_tried_in_either_method": [1, 3, 5], "starts": {"HSE06": 3, "r²SCAN": 26}, "largest_force_ev_per_angstrom": 0.03, "relaxed_positions_of_atoms_that_moved_over_0.15_angstrom": {"Hf1": [4.61, 9.03, 5.45], "Hf3": [3.53, 11.8, 8.41], "Hf4": [6.32, 2.16, 9.38], "Hf5": [11.17, 4.21, 5.73], "Hf6": [0.0, 0.4, 9.46], "Hf8": [7.8, 3.78, 0.61], "Hf9": [5.14, 0.48, 4.68], "Hf10": [8.66, 10.64, 5.92], "Hf11": [10.63, 2.67, 1.73], "Hf13": [0.16, 5.55, 2.79], "Hf14": [6.19, 4.14, 4.37], "Hf15": [1.56, 2.89, 7.77], "Hf16": [10.65, 4.38, 9.49], "Hf17": [8.56, 1.1, 3.66], "O19": [2.94, 13.23, 7.25], "O20": [7.51, 2.54, 4.93], "O21": [7.96, 9.88, 10.46], "O22": [9.96, 3.34, 11.24], "O23": [4.4, 1.64, 1.88], "O24": [4.6, 2.42, 4.61], "O26": [1.36, 11.01, 5.12], "O27": [0.94, 11.35, 7.71], "O28": [5.45, 7.8, 3.98], "O29": [8.68, 6.78, 6.51], "O31": [3.02, 3.17, 11.29], "O32": [9.99, 10.9, 9.25], "O33": [10.52, 10.25, 6.33], "O34": [11.06, 7.16, 7.64], "O35": [1.82, 6.79, 2.34], "O36": [0.62, 4.28, 1.09], "O37": [5.77, 4.33, 6.26], "O38": [-0.25, 2.19, 8.61], "O39": [9.49, 3.4, 6.36], "O40": [4.41, 8.55, 7.42], "O41": [4.38, 1.16, 10.2], "O42": [2.21, 6.87, 7.81], "O43": [6.56, 1.83, 0.35], "O45": [0.86, 8.49, 9.27], "O46": [8.68, 2.51, 2.16], "O47": [6.7, 9.45, 5.98], "O48": [9.28, 5.63, 8.75], "O50": [6.28, 3.51, 2.27], "O54": [6.56, 0.95, 3.01], "O55": [7.2, 9.07, 1.6], "O56": [10.45, 6.68, 2.03], "O57": [4.44, 11.03, 6.31], "O58": [3.63, 7.1, 5.62], "O59": [7.67, 5.46, 4.39], "O60": [10.92, 5.84, 10.79], "O61": [7.39, 3.65, 10.04], "O62": [2.66, 5.8, 11.18], "O63": [4.62, 5.94, 7.94], "O64": [9.13, 0.92, 5.75], "O65": [2.16, 8.5, 0.17], "O66": [6.7, 0.24, 6.0], "O67": [1.26, 8.98, 6.68], "O68": [3.14, 0.05, 3.5], "O69": [2.0, 1.2, 9.72], "O70": [3.18, 4.08, 6.81], "O71": [11.06, 1.12, 0.46], "O72": [0.81, 10.5, 10.8], "O73": [2.98, 9.16, 4.1], "O74": [5.62, 0.13, 8.47], "O75": [4.99, 3.36, 8.61], "O76": [7.88, 10.68, 7.84], "O77": [4.26, 4.97, 3.89], "O78": [1.13, 2.82, 5.74], "O79": [8.32, 5.64, 0.9], "O80": [8.5, 7.97, 4.24], "O81": [10.34, 5.95, 4.72], "O82": [1.29, 4.08, 9.63], "O83": [11.67, 4.49, 7.64], "O85": [9.17, 8.01, 0.13], "O86": [8.98, 8.42, 8.52], "O87": [10.88, 3.71, 3.51], "O88": [7.57, 2.09, 7.75], "O89": [1.03, 10.36, 2.58], "O90": [2.98, 10.16, 9.42], "Si92": [8.34, 2.29, 6.37], "Si93": [3.72, 7.09, 7.28], "Si94": [1.84, 9.37, 10.22], "Si95": [0.59, 10.44, 6.42], "Si96": [5.97, 1.95, 1.84], "Si97": [2.64, 7.16, 0.92], "Si98": [9.46, 6.98, 7.91], "Si99": [3.0, 1.6, 10.93], "Si100": [0.94, 7.85, 7.8], "Si101": [1.93, 4.37, 11.09], "Si102": [9.64, 6.55, 0.63], "Si103": [4.68, 4.4, 7.43], "Si104": [8.78, 6.52, 4.92], "Si105": [8.73, 9.92, 9.05], "Si106": [8.39, 9.34, 0.56], "Si107": [2.08, 10.47, 3.78], "Co108": [6.15, -0.9, 7.18]}}, {"charge": "−1", "unpaired_electrons": 2, "carriers": "on or beside the defect", "lowest_of_the_charges_tried_at_fermi_levels": "above 1.17 eV and below 2.27 eV", "formation_energy_in_r2scan_ev": 7.53, "correction_included_in_hse06_ev": 0.14, "bonds_of_the_added_Co": "O at 1.76, O at 1.88, O at 1.90, O at 1.96, O at 1.98 Å", "atoms_with_most_spin": [{"atom": "Co108", "spin": 1.78}, {"atom": "O66", "spin": 0.14, "from_the_added_atom_angstrom": 2.0, "bonds": "Hf at 1.94, Co at 1.98, Hf at 2.23 Å"}], "other_minima": [{"uncorrected_energy_over_this_in_hse06_ev": 0.09, "unpaired_electrons": 4}], "unpaired_electrons_tried_in_either_method": [0, 2, 4], "starts": {"HSE06": 2, "r²SCAN": 27}, "largest_force_ev_per_angstrom": 0.024, "relaxed_positions_of_atoms_that_moved_over_0.15_angstrom": {"Hf3": [3.58, 11.8, 8.38], "Hf4": [6.32, 2.13, 9.35], "Hf5": [11.18, 4.2, 5.73], "Hf6": [0.0, 0.4, 9.45], "Hf8": [7.8, 3.75, 0.59], "Hf9": [5.2, 0.48, 4.77], "Hf10": [8.6, 10.72, 5.92], "Hf11": [10.63, 2.66, 1.73], "Hf13": [0.17, 5.54, 2.79], "Hf14": [6.18, 4.15, 4.35], "Hf15": [1.56, 2.87, 7.77], "Hf16": [10.64, 4.36, 9.47], "Hf17": [8.53, 1.11, 3.66], "O19": [2.96, 13.24, 7.25], "O20": [7.56, 2.62, 4.88], "O21": [7.95, 9.86, 10.47], "O22": [9.96, 3.34, 11.23], "O23": [4.39, 1.63, 1.86], "O24": [4.61, 2.43, 4.62], "O26": [1.32, 10.99, 5.08], "O27": [0.9, 11.38, 7.67], "O28": [5.43, 7.82, 3.96], "O29": [8.69, 6.81, 6.49], "O31": [3.02, 3.18, 11.28], "O32": [10.0, 10.87, 9.28], "O33": [10.47, 10.27, 6.33], "O34": [11.07, 7.14, 7.63], "O35": [1.81, 6.8, 2.33], "O36": [0.61, 4.27, 1.09], "O37": [5.77, 4.35, 6.25], "O38": [-0.27, 2.19, 8.6], "O39": [9.49, 3.44, 6.38], "O40": [4.43, 8.54, 7.44], "O41": [4.36, 1.17, 10.2], "O42": [2.22, 6.89, 7.81], "O43": [6.54, 1.83, 0.34], "O45": [0.86, 8.5, 9.26], "O46": [8.67, 2.51, 2.14], "O47": [6.72, 9.43, 5.93], "O48": [9.28, 5.6, 8.7], "O49": [2.19, 0.9, 1.03], "O50": [6.27, 3.5, 2.26], "O54": [6.56, 0.96, 3.0], "O55": [7.19, 9.09, 1.62], "O56": [10.44, 6.64, 2.02], "O57": [4.39, 11.0, 6.34], "O59": [7.66, 5.46, 4.39], "O60": [10.89, 5.83, 10.77], "O61": [7.43, 3.61, 10.01], "O62": [2.64, 5.8, 11.17], "O63": [4.61, 5.93, 7.95], "O64": [9.18, 0.97, 5.72], "O65": [2.16, 8.51, 0.16], "O66": [6.79, 0.3, 5.86], "O67": [1.22, 9.0, 6.67], "O69": [1.98, 1.21, 9.69], "O70": [3.18, 4.08, 6.81], "O71": [11.05, 1.12, 0.45], "O72": [0.82, 10.51, 10.8], "O73": [2.96, 9.14, 4.09], "O74": [5.64, 0.18, 8.48], "O75": [5.0, 3.36, 8.61], "O76": [7.89, 10.64, 7.88], "O77": [4.24, 4.99, 3.88], "O78": [1.14, 2.8, 5.74], "O79": [8.3, 5.61, 0.89], "O80": [8.51, 7.94, 4.17], "O81": [10.34, 5.93, 4.72], "O82": [1.27, 4.08, 9.63], "O83": [11.69, 4.48, 7.64], "O85": [9.15, 7.99, 0.15], "O86": [9.0, 8.38, 8.56], "O87": [10.88, 3.7, 3.51], "O88": [7.57, 2.11, 7.72], "O89": [1.01, 10.32, 2.56], "O90": [2.98, 10.17, 9.41], "Si92": [8.35, 2.31, 6.34], "Si93": [3.72, 7.1, 7.28], "Si94": [1.84, 9.38, 10.21], "Si95": [0.55, 10.45, 6.4], "Si96": [5.95, 1.95, 1.83], "Si97": [2.62, 7.16, 0.91], "Si98": [9.47, 6.97, 7.89], "Si99": [2.99, 1.61, 10.92], "Si100": [0.94, 7.86, 7.79], "Si101": [1.92, 4.37, 11.08], "Si102": [9.62, 6.53, 0.63], "Si103": [4.68, 4.4, 7.42], "Si104": [8.79, 6.52, 4.9], "Si105": [8.75, 9.89, 9.07], "Co108": [6.15, -0.97, 7.25]}}, {"charge": "−2", "unpaired_electrons": 3, "carriers": "on or beside the defect", "lowest_of_the_charges_tried_at_fermi_levels": "above 2.27 eV and below 5.83 eV", "formation_energy_in_r2scan_ev": 9.49, "correction_included_in_hse06_ev": 0.54, "bonds_of_the_added_Co": "O at 1.92, O at 1.98, O at 2.12, O at 2.16, O at 2.16 Å", "atoms_with_most_spin": [{"atom": "Co108", "spin": 2.71}], "unpaired_electrons_tried_in_either_method": [1, 3], "starts": {"HSE06": 1, "r²SCAN": 23}, "largest_force_ev_per_angstrom": 0.044, "relaxed_positions_of_atoms_that_moved_over_0.15_angstrom": {"Hf3": [3.62, 11.89, 8.41], "Hf4": [6.46, 2.13, 9.24], "Hf5": [11.2, 4.21, 5.73], "Hf6": [-0.03, 0.38, 9.45], "Hf8": [7.9, 3.63, 0.6], "Hf9": [5.16, 0.46, 4.81], "Hf10": [8.47, 10.64, 5.89], "Hf11": [10.7, 2.62, 1.8], "Hf12": [3.59, 6.88, 3.54], "Hf13": [0.16, 5.53, 2.77], "Hf14": [6.18, 4.15, 4.36], "Hf15": [1.48, 2.9, 7.87], "Hf16": [10.32, 4.22, 9.41], "Hf17": [8.49, 1.02, 3.61], "O19": [2.96, 13.34, 7.33], "O20": [7.54, 2.59, 4.81], "O21": [7.91, 9.8, 10.42], "O22": [10.11, 3.41, 11.42], "O23": [4.32, 1.69, 1.86], "O24": [4.62, 2.45, 4.65], "O25": [8.3, 10.72, 3.84], "O26": [1.21, 10.98, 5.02], "O27": [0.79, 11.44, 7.61], "O29": [8.78, 7.04, 6.37], "O30": [4.01, 7.15, 1.57], "O31": [3.02, 3.25, 11.2], "O32": [10.01, 10.82, 9.35], "O34": [11.14, 7.09, 7.62], "O35": [1.72, 6.86, 2.3], "O36": [0.66, 4.25, 1.14], "O37": [5.76, 4.37, 6.26], "O38": [-0.39, 2.17, 8.62], "O39": [9.51, 3.4, 6.27], "O40": [4.58, 8.64, 7.41], "O41": [4.28, 1.14, 10.28], "O42": [2.32, 7.03, 7.86], "O43": [6.44, 2.02, 0.27], "O45": [0.83, 8.53, 9.27], "O46": [8.71, 2.46, 2.14], "O48": [9.16, 5.56, 8.46], "O49": [2.07, 1.05, 1.07], "O50": [6.27, 3.53, 2.28], "O52": [9.41, 10.31, 1.2], "O54": [6.53, 0.95, 2.88], "O55": [7.06, 9.15, 1.57], "O56": [10.34, 6.42, 1.91], "O57": [4.22, 11.04, 6.22], "O59": [7.67, 5.44, 4.44], "O60": [10.64, 5.8, 10.59], "O61": [8.1, 3.3, 9.86], "O62": [2.51, 5.85, 11.12], "O63": [4.69, 6.03, 7.96], "O64": [9.14, 0.92, 5.64], "O65": [2.2, 8.54, 0.12], "O66": [6.75, 0.22, 5.83], "O67": [1.18, 9.04, 6.68], "O69": [1.9, 1.28, 9.7], "O70": [3.21, 4.14, 6.93], "O71": [10.97, 1.08, 0.45], "O72": [0.85, 10.53, 10.8], "O73": [2.9, 9.13, 4.04], "O74": [5.64, 0.37, 8.48], "O75": [5.2, 3.51, 8.7], "O76": [7.93, 10.51, 7.87], "O79": [8.11, 5.57, 0.77], "O80": [8.5, 7.85, 3.93], "O81": [10.35, 5.94, 4.68], "O82": [1.15, 4.06, 9.65], "O83": [11.57, 4.43, 7.68], "O85": [9.05, 7.96, 0.23], "O86": [9.11, 8.31, 8.63], "O87": [10.93, 3.67, 3.56], "O88": [7.57, 2.11, 7.58], "O89": [0.97, 10.27, 2.51], "O90": [2.96, 10.2, 9.34], "Si92": [8.37, 2.28, 6.22], "Si93": [3.82, 7.21, 7.29], "Si94": [1.85, 9.41, 10.18], "Si95": [0.45, 10.46, 6.36], "Si96": [5.88, 2.01, 1.81], "Si97": [2.56, 7.17, 0.89], "Si98": [9.52, 6.97, 7.81], "Si99": [2.92, 1.66, 10.93], "Si100": [0.96, 7.9, 7.8], "Si101": [1.85, 4.39, 11.06], "Si103": [4.73, 4.47, 7.48], "Si104": [8.8, 6.55, 4.82], "Si105": [8.78, 9.82, 9.06], "Co108": [6.05, -1.14, 7.36]}}, {"charge": "−3", "unpaired_electrons": 0, "carriers": "on or beside the defect", "lowest_of_the_charges_tried_at_fermi_levels": "above 5.83 eV", "formation_energy_in_r2scan_ev": 14.08, "correction_included_in_hse06_ev": 1.23, "bonds_of_the_added_Co": "O at 1.89, O at 1.89, O at 2.00, O at 2.01 Å", "unpaired_electrons_tried_in_either_method": [0, 2, 4], "starts": {"HSE06": 1, "r²SCAN": 20}, "largest_force_ev_per_angstrom": 0.016, "relaxed_positions_of_atoms_that_moved_over_0.15_angstrom": {"Hf3": [3.82, 11.71, 8.39], "Hf4": [6.6, 2.19, 9.12], "Hf5": [11.28, 4.24, 5.76], "Hf6": [-0.09, 0.35, 9.46], "Hf7": [7.04, 9.1, 3.54], "Hf8": [7.94, 3.61, 0.58], "Hf9": [5.16, 0.45, 4.7], "Hf10": [8.43, 10.83, 5.92], "Hf11": [10.7, 2.57, 1.81], "Hf13": [0.17, 5.5, 2.76], "Hf14": [6.18, 4.18, 4.29], "Hf15": [1.48, 2.79, 7.92], "Hf16": [10.34, 4.21, 9.4], "Hf17": [8.39, 1.02, 3.6], "O19": [3.0, 13.21, 7.51], "O20": [7.66, 2.76, 4.68], "O21": [7.87, 9.77, 10.45], "O22": [10.16, 3.41, 11.44], "O23": [4.27, 1.71, 1.8], "O24": [4.64, 2.45, 4.6], "O25": [8.4, 10.67, 3.84], "O26": [1.24, 10.97, 5.04], "O27": [0.7, 11.46, 7.59], "O29": [8.68, 6.9, 6.37], "O31": [3.06, 3.17, 11.18], "O32": [9.98, 10.72, 9.35], "O33": [10.33, 10.29, 6.27], "O34": [11.01, 7.1, 7.6], "O35": [1.77, 6.82, 2.3], "O36": [0.72, 4.21, 1.14], "O37": [5.75, 4.41, 6.2], "O38": [-0.45, 2.15, 8.6], "O39": [9.52, 3.57, 6.27], "O40": [4.31, 8.58, 7.44], "O41": [4.13, 0.88, 10.33], "O42": [2.14, 6.89, 7.73], "O43": [6.39, 2.1, 0.16], "O45": [0.81, 8.47, 9.26], "O46": [8.7, 2.44, 2.1], "O47": [6.77, 9.43, 5.8], "O48": [9.11, 5.54, 8.53], "O49": [1.97, 1.04, 1.11], "O50": [6.25, 3.54, 2.21], "O54": [6.49, 0.95, 2.71], "O55": [7.09, 9.07, 1.6], "O56": [10.37, 6.4, 1.9], "O57": [4.41, 11.1, 6.24], "O59": [7.66, 5.47, 4.32], "O60": [10.7, 5.79, 10.58], "O61": [8.26, 3.26, 9.82], "O62": [2.6, 5.78, 11.14], "O63": [4.57, 5.99, 7.95], "O64": [9.27, 1.06, 5.6], "O65": [2.15, 8.48, 0.1], "O66": [6.97, 0.49, 5.28], "O67": [1.08, 9.04, 6.68], "O69": [1.71, 1.36, 9.77], "O70": [3.24, 4.02, 6.9], "O71": [10.86, 1.01, 0.45], "O72": [0.82, 10.49, 10.81], "O73": [2.97, 9.15, 4.09], "O74": [5.79, 0.46, 8.47], "O75": [5.28, 3.53, 8.66], "O76": [7.9, 10.59, 7.9], "O77": [4.23, 5.03, 3.86], "O79": [8.15, 5.54, 0.73], "O80": [8.55, 7.87, 3.97], "O81": [10.37, 5.94, 4.66], "O82": [1.2, 4.04, 9.64], "O83": [11.61, 4.42, 7.71], "O85": [9.06, 7.92, 0.18], "O86": [8.94, 8.28, 8.58], "O87": [10.94, 3.66, 3.54], "O88": [7.6, 2.19, 7.43], "O89": [1.0, 10.25, 2.53], "O90": [2.92, 10.15, 9.33], "Si91": [2.85, 1.36, 2.45], "Si92": [8.45, 2.41, 6.1], "Si94": [1.81, 9.37, 10.17], "Si95": [0.4, 10.48, 6.35], "Si96": [5.83, 2.04, 1.7], "Si97": [2.59, 7.14, 0.88], "Si98": [9.4, 6.93, 7.81], "Si99": [2.83, 1.57, 10.92], "Si100": [0.85, 7.87, 7.77], "Si101": [1.91, 4.32, 11.06], "Si102": [9.52, 6.42, 0.52], "Si103": [4.73, 4.45, 7.44], "Si104": [8.81, 6.52, 4.8], "Si105": [8.7, 9.81, 9.06], "Si106": [8.29, 9.27, 0.57], "Co108": [6.17, -0.94, 7.24]}}]}